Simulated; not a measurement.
{"fragment": "CH2C", "formula": "C2H2", "face": "ScSi(010)", "about": "Part of a network of reactions for the thermal atomic layer deposition of ScSi on itself. The slab was cut from the crystal at rev-vdW-DF2's lattice (a = 3.975, b = 9.870, c = 3.658 Å), and is 7.6 Å thick, with its lowest 50% of atoms held and Sc and Si outermost. In rev-vdW-DF2 it had the lowest surface energy of 26 endings of 9 low-index faces that aren't polar, each in its smallest cell, at chemical potentials midway between those of the film's equilibria with its two neighbouring solids. In rev-vdW-DF2's tests of this slab with Cl, CO and an adatom, a finer k-mesh than the energies' moved an energy of adsorption by up to 0.01 eV (0.6%), a wider cell (where the site was the same) by 0.007 eV (0.3%), and more held layers by 0.02 eV (1.1%), where the percentages are of those energies' mean size. Its low work function can bring the program's warning of density in the vacuum, but 7.5 Å more vacuum moved the energies of HN(CH₃)₂, CH₃ and Br by at most 0.001 eV (0.1% of their binding).", "method": "Plane-wave PAW DFT. rev-vdW-DF2 made the structures and vibrations, from starts that learned potentials proposed, and r²SCAN+rVV10, optB88-vdW and RPBE are single points on those structures. optB88-vdW is close kin to rev-vdW-DF2, so their agreement shows little, and RPBE has no dispersion, so it binds large fragments too weakly. A star marks what is adsorbed. Each fragment is alone in its cell on a clean face, where a film that grows is crowded and rough. Energies are electronic, with no zero-point energy unless they say so. The slab is Sc32Si32, with its lowest 32 atoms held, in a cell of 1.16 nm² by 25 Å, with a dipole correction. Its k-mesh is 2×2 shifted for structures and 3×3 for energies, which are extrapolated from a Gaussian smearing of 0.2 eV. Each energy had a search for lower electronic states. rev-vdW-DF2's also tested for a magnet, and the other methods have spin only where it found one. Free molecules and solids were relaxed in rev-vdW-DF2 too, in cells and meshes of their own, and each method has one cutoff for them and the slab. Atoms count as bonded within 1.22 times the sum of their covalent radii plus 0.1 Å, and hollows of different stacking aren't told apart. Wavenumbers are with the slab held still, so by the reduced mass the stretch of a bond to one of its atoms is too low, by up to about half where that atom is much the lighter.", "search": "The learned potential PET-MAD relaxed 40 starts, which were made by docking it at random sites. It then tried 16 changes to the lowest. Another learned potential relaxed 96 more starts. DFT relaxed 5 of the proposed structures.", "known_errors": ["Against 9 binding energies of H, O and small molecules on Ru, Rh and Ir, derived from measurements, the mean absolute error was 0.33 eV (29% of the mean size) in rev-vdW-DF2, 0.49 (43%) in r²SCAN+rVV10, 0.33 (29%) in optB88-vdW and 0.29 (25%) in RPBE. In rev-vdW-DF2, all of them were too strong. RPBE's error is mostly that of NH₃ and two alkanes, which it binds too weakly or not at all. In rev-vdW-DF2, 7 differences between them of over 0.2 eV (0.61 on average) were 25% off, and 100% had the right sign. So rev-vdW-DF2 missed our pass mark (0.2 eV and 25%, with differences under 50% off and 85% right in sign). Trends between faces are barely tested. No measured case had a halogen, a precursor or a large ligand, or was on Mo or a compound.", "A random 75 early fragments were searched again, about three times as hard and from another seed. In rev-vdW-DF2 that found a state over 0.1 eV lower (3% of a mean formation energy) in 6 of them, by at most 0.8 eV. The larger ones among them had had about 50 to 65 starts on PET-MAD, where later ones have 112."], "formation_energy_eV": {"reaction": "2 CH4(g) → CH2C* + 3 H2(g)", "rev-vdW-DF2": 2.44, "r²SCAN+rVV10": 2.69, "optB88-vdW": 2.36, "RPBE": 3.09, "range": "0.73 eV, 28% of their mean size (0.33 eV without RPBE)", "signs": "agree"}, "in_rev-vdW-DF2": {"bonded": "C to 3 Sc and 1 Si; C to 2 Sc; H to 1 Sc", "bonds_to_the_slab_Å": {"C1–Si(s)": [1.88], "C1–Sc(s)": [2.31, 2.59, 2.62], "C2–Sc(s)": [2.44, 2.48], "H3–Sc(s)": [2.19]}, "own_bonds_Å": {"C1–C2": 1.48, "C2–H3": 1.14, "C2–H4": 1.11}, "bader_charge_e": -2.03, "bader_charges_e": {"C1": -1.49, "C2": -0.43, "H3": -0.11, "H4": -0.01}, "work_function_eV": {"clean": 2.93, "with_it": 3.13}, "d_band_centre_of_the_bonded_atoms_when_clean_eV": 1.38, "largest_move_of_a_slab_atom_Å": 0.48, "wavenumbers_cm-1": "191 200 249 325 463 524 818 980 1053 1439 2561 2897", "poses_and_their_eV_above_it_on_the_structures_mesh": [["C to 3 Sc and 1 Si; C to 2 Sc; H to 1 Sc", 0.0], ["C to 2 Sc and 1 Si; C to 1 Sc", 0.26]], "structure_Å": "C1 0.00 0.00 0.96; C2 0.74 -0.99 1.77; H3 0.19 -1.92 2.11; H4 1.22 -0.63 2.69; Si(s) 0.05 -0.29 -0.90; Sc(s) -0.12 2.15 0.12; Sc(s) 2.47 -0.34 0.17; Sc(s) -2.42 -0.28 0.09; Sc(s) 0.34 -2.78 0.10"}, "run_times": ["a search for a fragment's poses with the learned potential PET-MAD (68 atoms): 117 s on 16 vCPUs (AMD EPYC).", "relaxations with a learned potential, and not DFT (68 atoms): 11 s on one shared H100.", "rev-vdW-DF2 relaxation of a slab, 6 runs (64 to 68 atoms): 66 to 291 s each on 16 vCPUs (AMD EPYC, Intel Xeon).", "rev-vdW-DF2 single point on a slab, with a search for lower electronic states, 3 runs (64 to 68 atoms): 26 to 261 s each on 16 vCPUs (AMD EPYC, Intel Xeon).", "r²SCAN+rVV10 single point on a slab, with a search for lower electronic states, 2 runs (64 to 68 atoms): 99 to 131 s each on 16 vCPUs (AMD EPYC).", "optB88-vdW single point on a slab, with a search for lower electronic states, 2 runs (64 to 68 atoms): 34 to 207 s each on 16 vCPUs (AMD EPYC, Intel Xeon).", "RPBE single point on a slab, with a search for lower electronic states, 2 runs (64 to 68 atoms): 45 to 48 s each on 16 vCPUs (AMD EPYC, Intel Xeon).", "rev-vdW-DF2 force constants of an adsorbate by finite differences in the DFT code (68 atoms): 308 s on 16 vCPUs (AMD EPYC)."]}